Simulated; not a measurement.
{"property": "adsorption energy beyond DFT", "adsorbate": "NH2", "adsorbate_name": "amino radical", "adsorbate_formula": "H2N", "surface": "bare Ta(110)", "series": ["Adsorption of NHx on bare Ta(110), changing the number of H", "Adsorption of NH2 on the close-packed faces of bare metals, changing the metal"], "definition": "The energy of the slab with one adsorbate, less those of the relaxed clean slab and the free adsorbate, so that a negative one means binding. It has no zero-point, thermal or spin–orbit term.", "slab": "The slab was cut from the bulk crystal, with 4 atomic layers. The lowest 2 are held at the bulk's places. Its cell has 64 Ta, and one adsorbate on one side, which is 0.81 per nm².", "structures": "A value beyond DFT is from single points on r²SCAN+rVV10's lattice and structures, and not at its own minimum. The structure with the adsorbate is the lowest found in which it stays whole, from poses that learned potentials proposed. Its N is bonded to 3 Ta of the surface, in a hollow with no atom of the next layer beneath it.", "methods": {"RPA": "Exact exchange and the RPA's correlation on PBEsol's orbitals, with PAW, cutoffs of 570 eV for the orbitals and 200 eV for the response, and the DFT code's own corrections for that cutoff and for the mesh. It takes the whole slab, without spin, in a cell 22 Å high, with a shifted 2×2 mesh, and the free adsorbate in a box, spin-polarised, with 1 unpaired electron. The slab has Fermi–Dirac smearing of 0.1 eV.", "the functionals": "Plane-wave PAW DFT, with a dipole correction and Gaussian smearing of 0.2 eV, extrapolated to none. r²SCAN+rVV10 relaxed the slabs at a cutoff of 570 eV with a shifted 3×3 mesh. rev-vdW-DF2, vdW-DF2 and RPBE each relaxed the lowest structure and its references again, with no search of its own (so a looser form may be lower in it) and with the slab scaled to its own lattice, at 510 eV (570 for vdW-DF2). The free adsorbate is in a box, at Γ with 0.01 eV of smearing. The DFT code's cutoffs are the middle of a smooth edge, and its single points have its search for lower electronic states. The slab's runs have no spin, and that with the adsorbate was tested for a magnetic state."}, "known_errors": {"beyond DFT": "This sort of face and adsorbate is unchecked against measurements. Against 14 measured energies of H, O, I, CH₃, CO and NO on late transition metals, RPA erred by 0.12 eV (6%) on average, which met our marks; r²SCAN+rVV10 erred by 0.54 eV (27%) in the same cases. In tests of convergence alone, a finer mesh or a higher response cutoff moved the RPA by 0.01 eV (1%) on average.", "the functionals": "Against 21 measured energies of atoms, CH₃, CO and NO on late transition metals, most at a higher coverage than ours, r²SCAN+rVV10 failed our check. It missed them by 0.55 eV on average (23% of their mean), always binding too strongly, and changes between like cases by 0.14 eV (38%). The other methods' errors in the energies were 20% in rev-vdW-DF2, 8% in vdW-DF2 and 8% in RPBE. For CO and NO alone r²SCAN+rVV10's error was 51%, and it put CO on another site on 4 of 5 metals where it is measured on top. Against the RPA on its own structures, on Cu, Ru, Mo and TiN, r²SCAN+rVV10 bound molecules more strongly by 0.42 eV on average (44%, in 38 cases), and atoms and radicals by 0.45 eV (12%, in 17). rev-vdW-DF2 did so by 21% and 13%. In 70 random cases, two searches that were at least as thorough as this one differed by over 0.05 eV in five (by up to 1.2 eV, or about 50%), and in a sixth only one of them found a minimum with the molecule whole. So a lower structure is missed in a few per cent or more. In 25 cases, 1.3 to 2 times the area moved the energy by 0.02 eV on average (1%), and 0.19 at most. On ten metallic faces two more held layers moved CO's and O's energies by 0.06 eV on average (2%), and by 0.13 at most."}, "adsorption_energy_eV": {"RPA": -3.75, "r²SCAN+rVV10": -4.1, "rev-vdW-DF2": -3.97, "vdW-DF2": -3.42, "RPBE": -3.36}, "agreement": "All the methods agree on the sign.", "structure": {"about": "In Å, from the slab's nearest atom, with z along the outward normal.", "cell_ang": [[11.41, 0.0, 0.0], [-3.803, 10.757, 0.0], [0.0, 0.0, 24.0]], "adsorbate": ["N 1.27 1.13 1.46", "H 0.66 1.60 2.12", "H 1.93 0.65 2.09"], "nearest_atoms_of_the_slab": ["Ta 0.00 0.00 0.00", "Ta 1.92 2.71 0.00", "Ta 2.90 -0.01 -0.09", "Ta -1.03 2.76 -0.13", "Ta 0.94 1.37 -2.28", "Ta 0.94 -2.67 -0.10", "Ta 4.75 2.72 -0.10", "Ta 3.81 -2.66 -0.07", "Ta 0.93 5.39 -0.08", "Ta 5.70 0.01 -0.07"]}, "run_times": ["the RPA on PBEsol's orbitals, in the DFT code, 2 runs (64 to 67 atoms): 235 to 252 s each on one H200.", "the RPA on PBEsol's orbitals, for the free adsorbate, in the DFT code (3 atoms): 16 s on one H100."]}